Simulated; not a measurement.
{"formula": "Cr2Ni9Ge", "space_group": "P4/mmm", "property": "Bader charges", "method": {"name": "r²SCAN, with Bader's analysis of the density", "program": "our DFT code", "known_error": "In our tests on over 100 crystals, our DFT code's and VASP's mean charges of an element differed by 0.01 e in the median, and by about 0.3 e at most, in perchlorates, where our DFT code's match a calculation with all the electrons."}, "notes": ["Sites are numbered by element in the order of the structure's list, and are given only where an element's atoms differ by 0.05 e or more.", "A Bader charge is not an oxidation state: in a salt it's usually smaller, and in an alloy it also counts how the atoms share the space.", "Our own script averages the atoms' charges, and gives any maximum of the density on a bond between two like atoms of a non-metal or metalloid to those atoms.", "Electrons between the atoms, as in an electride, count as an atom's unless the density has a maximum there.", "The remaining notes are on the crystal's structure and ground state.", "r²SCAN puts the magnetic metals Cr, Fe and Co too low in energy beside many of their compounds, so one that has been made can seem unstable, most of all where that element is among its competing phases.", "r²SCAN can give a metal moments that are too large, or that the real one lacks, and can choose the wrong order."], "structure": {"cell": {"a": 3.53, "c": 10.583}, "sites": [["Cr", "2g", 0, 0, 0.334], ["Ni", "1c", 0.5, 0.5, 0], ["Ni", "2e", 0, 0.5, 0.5], ["Ni", "2h", 0.5, 0.5, 0.3323], ["Ni", "4i", 0, 0.5, 0.1662], ["Ge", "1a", 0, 0, 0]], "relaxed_in": "r²SCAN", "starting_structure": "a calculated one from the Alexandria database"}, "values": {"mean_charges_e": {"Cr": 0.85, "Ni": -0.21, "Ge": 0.2}, "charges_of_unlike_sites_e": {"Ni1": -0.08, "Ni2": -0.28, "Ni3": -0.27, "Ni4": -0.18}, "mean_basin_volumes_Å3": {"Cr": 9.7, "Ni": 11.1, "Ge": 12.3}}, "ground_state": {"method": "r²SCAN", "program": "our DFT code", "energy_above_hull_meV_per_atom": 22, "magnetic_order": "ferromagnetic"}, "run_times": {"this_property": ["Our DFT code, r²SCAN single point with Bader charges (12 atoms, 784 k-points, spin-polarised): 80 s on 16 vCPUs (AMD EPYC)."]}}